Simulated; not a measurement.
{"formula": "C14H10CuN6O4", "space_group": "Cc", "property": "effective masses", "method": {"name": "r²SCAN+rVV10 without spin–orbit coupling or phonons, as the bare bands' conductivity masses, averaged over each edge's carriers at 300 K", "program": "The DFT code and BoltzTraP2 26.3.1"}, "notes": ["A carrier's mass is the harmonic mean over directions.", "The distance to the next band is the least at one k-point, among the states within 0.1 eV of the edge.", "A density-of-states mass is that of one band with both spins which would hold as many carriers.", "The moments are held in their order, which a real crystal may have lost at 300 K. Another order, even of nearly the same energy, can halve or double a heavy mass.", "Values are capped at 50 mₑ. A heavier mass is only rough, and the interpolation's noise can make it far too light.", "The remaining notes are on the crystal's structure and ground state.", "r²SCAN binds monovalent Cu in oxides too weakly against divalent Cu and the metal, by about 0.1 eV for each Cu atom in our test against measurement. So it makes Cu₂O unstable against CuO and Cu, though the real one is stable.", "Without a U, the gap in r²SCAN+rVV10 of a compound with moments on an open d shell can be several times too narrow.", "r²SCAN+rVV10 can choose the wrong magnetic order, or give one to a crystal that really has none."], "caution": "Some of these results are doubtful; see the notes after them.", "values": {"electron_mass_mₑ": 9.4, "electron_masses_by_direction_mₑ": {"along c": 3.2, "normal to the bc plane": "over 50", "along b": "over 50"}, "electron_density_of_states_mass_mₑ": 6.3, "effective_density_of_conduction_states_at_300_K_per_cm3": 4e+20, "conduction_bottom_at": "Γ", "distance_to_the_next_conduction_band_of_its_spin_eV": 0.02, "distance_to_the_conduction_bottom_of_the_other_spin_eV": 1.29, "hole_mass_mₑ": 2.9, "hole_masses_by_direction_mₑ": {"at 2° from c": 1.0, "at 2° from the normal to the bc plane": 26, "along b": 32}, "hole_density_of_states_mass_mₑ": 2.8, "effective_density_of_valence_states_at_300_K_per_cm3": 1.2e+20, "valence_top_at": "Γ", "distance_to_the_next_valence_band_of_its_spin_eV": 0.44, "distance_to_the_valence_top_of_the_other_spin_eV": 0.48}, "structure": {"cell": {"a": 14.122, "b": 12.109, "c": 9.25, "beta": 108.4}, "sites": [["Cu", "4a", 0, 0.1281, 0.0005], ["C", "4a", 0.0075, 0.3915, 0.2034], ["C", "4a", 0.0408, 0.039, 0.3153], ["C", "4a", 0.0783, 0.2495, 0.6878], ["C", "4a", 0.1207, 0.3016, 0.591], ["C", "4a", 0.1271, 0.2621, 0.844], ["C", "4a", 0.2081, 0.3661, 0.6452], ["C", "4a", 0.2152, 0.3247, 0.8972], ["C", "4a", 0.2572, 0.3791, 0.799], ["C", "4a", 0.32, 0.0075, 0.1062], ["C", "4a", 0.3326, 0.0954, 0.5463], ["C", "4a", 0.4031, 0.05, 0.2147], ["C", "4a", 0.4239, 0.1524, 0.5932], ["C", "4a", 0.4462, 0.4857, 0.2026], ["C", "4a", 0.4949, 0.0073, 0.7631], ["O", "4a", 0.0715, 0.0015, 0.4491], ["O", "4a", 0.0803, 0.1159, 0.2648], ["O", "4a", 0.4061, 0.4091, 0.2532], ["O", "4a", 0.4153, 0.4784, 0.5683], ["N", "4a", 0.1059, 0.2251, 0.9705], ["N", "4a", 0.1747, 0.2592, 0.0933], ["N", "4a", 0.2403, 0.3188, 0.0516], ["N", "4a", 0.2712, 0.1621, 0.439], ["N", "4a", 0.3181, 0.2529, 0.4193], ["N", "4a", 0.4099, 0.2485, 0.5111], ["H", "4a", 0.01, 0.2027, 0.645], ["H", "4a", 0.0573, 0.4701, 0.8497], ["H", "4a", 0.0781, 0.3481, 0.2378], ["H", "4a", 0.0852, 0.2933, 0.4694], ["H", "4a", 0.197, 0.1494, 0.3727], ["H", "4a", 0.238, 0.4057, 0.5638], ["H", "4a", 0.2489, 0.05, 0.0702], ["H", "4a", 0.3016, 0.3533, 0.1345], ["H", "4a", 0.3228, 0.4302, 0.8429], ["H", "4a", 0.3983, 0.1302, 0.2637]], "relaxed_in": "r²SCAN+rVV10", "starting_structure": "a measured one from the Crystallography Open Database"}, "ground_state": {"method": "r²SCAN+rVV10", "program": "dft", "energy_above_hull_meV_per_atom": 262, "magnetic_order": "ferromagnetic", "kind_of_order_is_decided_in_this_method": false}, "notes_on_the_results": {"notes": ["Electrons, whose edge lies at Γ: 3.17 mₑ along c, 600 normal to the bc plane and 770 along b, with a harmonic mean of 9.42. Their density-of-states mass, that of one band with both spins which would hold as many carriers as all their valleys do, is 6.32 mₑ. At the edge's own wavevector, the next band of its spin lies 0.14 eV higher. Among the states within 0.1 eV of the edge, that vertical distance falls to about 0.02 eV. The other spin's edge lies about 1.29 eV higher.", "The gap of these bands, 1.19 eV, is well under HSE06's, 3.91, but HSE06 can overstate the gaps of such compounds, so either may be the nearer.", "The remaining notes are on the crystal's structure and ground state.", "The magnetic order is undecided, since the lowest states are too close to rank with confidence."], "on_the_method": {"known_error": "We have no test on magnets or on bands as narrow as its electrons', whose masses depend strongly on the functional, and whose real carriers often hop as small polarons."}}, "run_times": {"this_property": ["r²SCAN+rVV10 single point with band energies, 5 runs (70 atoms, 48 k-points, spin-polarised): from 1.8 min (bands at 24 k-points) to 8.0 min (bands at 320 k-points) on 16 vCPUs (AMD EPYC), summing to 29 min.", "BoltzTraP2, band interpolation and Boltzmann transport (70 atoms, 6 bands, 432 irreducible k-points): 4 s on 4 vCPUs (AMD EPYC).", "Together these used 7.7 vCPU-hours."]}}